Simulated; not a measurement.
{"formula": "V2Co2Pt", "space_group": "P4/mbm", "property": "altermagnetism and spin splitting", "method": {"name": "r²SCAN", "program": "The DFT code and BoltzTraP2 26.3.1", "known_error": "Its classing of a given order agreed with a second analysis for all 137 antiferromagnets in our tests, and r²SCAN overstated the largest splitting by 40% in the one metal that we set against photoemission (Yang et al., arXiv:2405.12575)."}, "notes": ["The remaining notes are on the crystal's structure and ground state.", "r²SCAN puts the magnetic metals Cr, Fe and Co too low in energy beside many of their compounds, so one that has been made can seem unstable, most of all where that element is among its competing phases.", "r²SCAN can give a metal moments that are too large, or that the real one lacks, and can choose the wrong order."], "caution": "Some of these results are doubtful; see the notes after them.", "structure": {"cell": {"a": 6.658, "c": 2.76}, "sites": [["V", "4g", 0.1705, 0.6705, 0], ["Co", "4h", 0.3709, 0.8709, 0.5], ["Pt", "2b", 0, 0, 0.5]], "relaxed_in": "r²SCAN", "starting_structure": "a calculated one from the Alexandria database"}, "values": {"is_altermagnet": true, "largest_spin_moment_within_a_sphere_μB": 0.69, "wave_type": "d", "mean_splitting_in_the_top_1_eV_of_filled_states_eV": 0.051, "mean_splitting_in_the_bottom_1_eV_of_empty_states_eV": 0.048, "largest_splitting_in_those_filled_states_eV": 0.491, "largest_spin_polarisation_of_a_current_percent": 24, "is_clearly_below_other_sorts_of_order": false, "best_other_order_less_best_altermagnet_meV_per_magnetic_atom": 3.0}, "ground_state": {"method": "r²SCAN", "program": "dft", "energy_above_hull_meV_per_atom": 84, "magnetic_order": "antiferromagnetic"}, "notes_on_the_results": {"notes": ["Those differ slightly, which adds to the error of any difference between the runs, and can by itself fail a check.", "In the calculated order, spins are parallel out to 3.68 Å, and opposed in all of the Co–Co pairs at 3.70 Å and in all at 4.61 Å. The real crystal's pattern can be another.", "It is an altermagnet, of d-wave type. No translation or inversion takes one spin's atoms to the other's, but a fourfold rotation does. So the two spins' bands are split, with a sign that changes across two surfaces through Γ. Of the orders that were searched, the best that isn't an altermagnet lies within 4 meV per Co of it, which is too close to rank. That compares the best order of each sort on the structure and k-points of the search's rougher runs, and so leaves out what each gains by relaxing. An order that alternates from cell to cell is no altermagnet. For each of the 5 distinct ways to double the cell, the one that is most like this order was also run, with no atom moved from this order's own relaxed structure. The lowest of those, which alternates across the (110) planes, lies within 4 meV per Co of it, which is too close to rank. The energy that is given for the best other order counts the lowest of the doubled cells too.", "The splittings leave out spin–orbit coupling, and are between each band and the same band of the other spin at its k-point. A mean splitting is over a mesh of 1,009 k-points that is skewed to keep off the planes where symmetry allows no splitting. The largest splitting found in the top 1 eV of the filled states is 0.49 eV, between −0.17 and +0.32 eV from the Fermi level, at a point near k = (0.14, 0.14, 0.38). Bands are paired in order of energy, which understates a splitting where they cross. By BoltzTraP2, at 300 K and with one relaxation time for both spins, a current is polarised by up to 24%, one way along [1 1 0] and the other way along [1 −1 0]. Here k is in the reciprocal axes of the conventional cell."]}, "run_times": {"this_property": ["r²SCAN single point with band energies (10 atoms, 704 k-points, bands at 504 k-points, spin-polarised): 50 s on 16 vCPUs (Intel Xeon).", "BoltzTraP2, band interpolation and Boltzmann transport for one spin (10 atoms, 11 bands, 272 irreducible k-points): 3 s on 16 vCPUs (AMD EPYC).", "r²SCAN single point (10 atoms, 320 k-points, spin-polarised): 33 s on 4 vCPUs (Intel Xeon).", "r²SCAN single point, 2 runs (20 atoms, 160 k-points, spin-polarised): 34 to 42 s each on 16 vCPUs (Intel Xeon).", "r²SCAN single point, 5 runs (20 atoms, 160 k-points, spin-polarised): 1.9 to 8.6 min each on 16 vCPUs, summing to 24 min.", "Together these used 6.9 vCPU-hours."]}}